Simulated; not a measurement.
{"formula": "U2SbN2", "space_group": "I4/mmm", "property": "plasma frequency and Fermi velocity", "method": {"name": "r²SCAN", "program": "The DFT code and BoltzTraP2 26.3.1", "known_error": "In our tests on 28 metals, its plasma frequencies missed the measured ones by 13% in the median and were mostly too high, most of all in the magnets Fe and FeSn, at 1.7 and 2.6 times the measured."}, "notes": ["BoltzTraP2 interpolated the bands from 980 irreducible k-points. The sums over the Fermi surface are at 300 K, without spin–orbit coupling. The plasma frequency is Drude's, unscreened. All electrons are taken to have one mean free path λ, which isn't calculated. Correlations that make electrons heavier are left out.", "In reality an actinide's 5f bands are much changed by spin–orbit coupling and by correlation, which are left out, so these figures are only a rough guide wherever those bands reach the Fermi level.", "These are the figures of the magnetic order that is given, and can change much with that order.", "The remaining notes are on the crystal's structure and ground state.", "A partly filled 5f shell has several states in r²SCAN, and a calculation can end in one that is up to 0.1 eV per atom above the lowest, with another gap and another ranking of the magnetic orders. In our tests, r²SCAN's volumes for metals with moments on uranium ran from 4% too small to 7% too large. In our tests against measurement, r²SCAN bound U₂N₃ too strongly, by 0.12 to 0.15 eV per atom, though it had UN's formation energy right.", "DFT can miss strong correlation in the 5f bands of uranium, so the real states at the Fermi level may be quite different.", "r²SCAN can give a metal moments that are too large, or that the real one lacks, and can choose the wrong order."], "caution": "The crystal's structure or ground state is in some doubt; see the notes after the results.", "structure": {"cell": {"a": 3.897, "c": 12.39}, "sites": [["U", "4e", 0, 0, 0.3419], ["Sb", "2a", 0, 0, 0], ["N", "4d", 0, 0.5, 0.25]], "relaxed_in": "r²SCAN", "starting_structure": "a measured one from the Crystallography Open Database"}, "values": {"plasma_frequency_eV": 1.39, "rms_fermi_velocity_1e5_m_per_s": 1.78, "resistivity_times_mean_free_path_1e-16_ohm_m2": 49.2, "lowest_plasma_frequency_eV": 1.13, "highest_plasma_frequency_eV": 1.5, "resistivity_times_mean_free_path_along_best_axis_1e-16_ohm_m2": 43.4, "resistivity_times_mean_free_path_along_worst_axis_1e-16_ohm_m2": 66.9, "spin_polarisation_of_current_percent": 99}, "ground_state": {"method": "r²SCAN", "program": "dft", "energy_above_hull_meV_per_atom": 0, "magnetic_order": "ferromagnetic"}, "notes_on_the_results": {"notes": ["The plasma frequency is 1.50 eV in the ab plane and 1.13 along c, with a root mean square of 1.39.", "The resistivity times λ is 43.4 × 10⁻¹⁶ Ω m² in the ab plane and 66.9 along c, with a harmonic mean of 49.2.", "The mean plasma frequency is 1.38 eV for the majority spin and 0.09 eV for the minority spin, which add in squares. In these sums the two spins have 0.43 and 0.00 states per eV and atom. With one relaxation time, the current's spin polarisation is 99%, in favour of the majority spin.", "The remaining notes are on the crystal's structure and ground state.", "The ground state's moments on uranium are the spins alone, without the orbital moments that spin–orbit coupling brings. The real moments on uranium, and their order, may be quite different, and in many such metals they vanish.", "A distortion to a lower symmetry strains the crystal by up to 0.8%, which is averaged out in the structure that is given.", "Spin–orbit coupling takes the ground state's density of states at the Fermi level from 0.47 to 0.67 per eV per atom. So large a change may come from a sharp peak, and is then unreliable."]}, "run_times": {"this_property": ["r²SCAN single point with band energies, 5 runs (5 atoms, 972 k-points, spin-polarised): from 26 s (bands at 152 k-points) to 43 s (bands at 980 k-points) on 16 vCPUs (AMD EPYC), summing to 2.8 min.", "BoltzTraP2, band interpolation and Boltzmann transport, 3 runs (5 atoms, 10 bands): from 5 s (152 irreducible k-points) to 10 s (980 irreducible k-points) on 4 vCPUs (AMD EPYC), summing to 20 s.", "Together these used 46 vCPU-minutes."]}}